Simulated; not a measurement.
{"formula": "La3Mg3Ir2Au", "space_group": "P-62m", "property": "Bader charges", "method": {"name": "r²SCAN, with Bader's analysis of the density", "program": "our DFT code", "known_error": "In our tests on over 100 crystals, our DFT code's and VASP's mean charges of an element differed by 0.01 e in the median, and by about 0.3 e at most, in perchlorates, where our DFT code's match a calculation with all the electrons."}, "notes": ["A Bader charge is not an oxidation state: in a salt it's usually smaller, and in an alloy it also counts how the atoms share the space.", "Our own script averages the atoms' charges, and gives any maximum of the density on a bond between two like atoms of a non-metal or metalloid to those atoms.", "Electrons between the atoms, as in an electride, count as an atom's unless the density has a maximum there.", "The values leave out spin–orbit coupling."], "values": {"mean_charges_e": {"La": 1.32, "Mg": 1.38, "Ir": -2.51, "Au": -3.08}, "mean_basin_volumes_Å3": {"La": 22.9, "Mg": 8.0, "Ir": 36.2, "Au": 43.4}}, "structure": {"cell": {"a": 7.617, "c": 4.151}, "sites": [["La", "3f", 0.4261, 0, 0], ["Mg", "3g", 0.7579, 0, 0.5], ["Ir", "2d", "1/3", "2/3", 0.5], ["Au", "1a", 0, 0, 0]], "relaxed_in": "r²SCAN", "starting_structure": "a calculated one from the Open Quantum Materials Database"}, "ground_state": {"method": "r²SCAN", "program": "our DFT code", "energy_above_hull_meV_per_atom": 0, "magnetic_order": "none"}, "run_times": {"this_property": ["Our DFT code, r²SCAN single point with Bader charges (9 atoms, 588 k-points): 48 s on 4 vCPUs (AMD EPYC)."]}}